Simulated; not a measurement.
{"formula": "PbTeO3", "space_group": "P4_1", "property": "point defect", "of": {"defect": "V on Te's site"}, "method": {"name": "HSE06 supercell at one k-point, with the atoms held where r²SCAN left them after a search in PBEsol, and corrected for its size", "program": "VASP 6.6.1, with our DFT code for the band gap and the permittivities, and pydefect 0.10.1 for the correction", "known_error": "Twelve levels of V to Ni in five semiconductors, none an oxide or halide, lay 0.2 eV too near the valence band on average and up to 0.75."}, "notes": ["Charges from +1 to −1 were calculated, in a supercell of 80 atoms whose images lie 10.7 Å apart. There, at one mean-value k-point, away from Γ, VASP relaxed 15 defect structures with PBEsol, and then, with r²SCAN, the best at each charge that the defect held. A relaxation stops, often at its first step in the second functional, once it is predicted to gain under 4 meV more in the first or 8 meV in the second, and that gain is counted. One that runs out of steps may have up to 50 meV left. The size correction (after Kumagai and Oba) uses a static permittivity of 22 to 28 by axis.", "Where V has a partly filled d or f shell, its levels are less sure, since its structures and spins come from semilocal functionals, and a hybrid too can misplace such a shell.", "Only the nearest neighbours are listed, so longer bonds may be left out.", "The remaining notes are on the crystal's structure and ground state.", "The gap in r²SCAN is typically 20 to 30% too narrow, by our tests.", "With spin–orbit coupling a gap in r²SCAN is usually too narrow, so it needn't be nearer the real one than the gap without."], "caution": "Some of these results are doubtful; see the notes after them.", "values": {"host_band_gap_eV": 3.82, "stable_charges": [1, 0, -1], "further_charges_may_be_stable": true, "transition_levels": [{"charges": "+1/0", "above_valence_band_eV": 2.9, "below_conduction_band_eV": 0.93}, {"charges": "0/-1", "above_valence_band_eV": 3.38, "below_conduction_band_eV": 0.44}]}, "structure": {"cell": {"a": 5.363, "c": 11.998}, "sites": [["Pb", "4a", 0.2442, 0.2441, 0], ["Te", "4a", 0.2497, 0.2562, 0.4913], ["O", "4a", 0.018, 0.6143, 0.3387], ["O", "4a", 0.0634, 0.8801, 0.9521], ["O", "4a", 0.1215, 0.4773, 0.5976]], "relaxed_in": "r²SCAN", "starting_structure": "a calculated one from the Materials Project"}, "ground_state": {"method": "r²SCAN", "program": "our DFT code", "energy_above_hull_meV_per_atom": 0, "magnetic_order": "none"}, "notes_on_the_results": {"notes": ["VASP then ran HSE06 on four of the defect's structures and on the perfect cell, with the atoms held. Those are the states that were stable in r²SCAN or might become so, with any other spin that lay lowest in PBEsol but that neither of the two could hold, and the hybrid hasn't tested any other charge. The valence-band top is the perfect cell's highest level, moved by r²SCAN's step from its k-point to the true top, and the gap of 3.8 eV is HSE06's by our DFT code. These values leave out spin–orbit coupling, which narrows the ground state's gap by 0.19 eV.", "As the Fermi level rises through the gap, the defect's charge goes from +1 to 0, then −1. (+1/0) lies 2.90 eV above the valence-band top and 0.93 eV below the conduction-band bottom. (0/−1) lies 3.38 eV above the valence-band top and 0.44 eV below the conduction-band bottom.", "Counting from the valence-band top, the study from r²SCAN's energies, in the same gap, has (+1/0) at 2.74 eV. That study's energy at a charge of 0 isn't plain r²SCAN's, whose self-interaction tends to spread a carrier. The trapped electron's energy is taken from its orbital, as calculated in the same structure without that carrier. Not all of that study's levels are settled.", "At a charge of +1, it has 4 O at 1.68 to 1.83 Å, where Te had 3 O at 1.88 Å, and lies 0.9 Å off the site, and one O atom has moved 2.7 Å off its site. At a charge of 0, with one unpaired electron and 87% of the atoms' spin on one V, it has 4 O at 1.69 to 1.94 Å, where Te had 3 O at 1.88 Å, and lies 0.7 Å off the site, and one O atom has moved 2.7 Å off its site. At a charge of −1, with two unpaired electrons and 91% of the atoms' spin on one V, it has 3 O at 1.77 to 1.86 Å, where Te had 3 O at 1.88 Å, and lies 0.5 Å off the site.", "At a charge of +1, HSE06 leaves a force of 0.7 eV/Å, net of any in the perfect cell, on an atom, so that state might gain up to some tenths of an eV by relaxing. With self-interaction taken out, the study in r²SCAN traps an electron 1.08 eV from the conduction-band bottom, at a charge of 0. Methods can differ by half an eV or more on such a carrier, even on one structure.", "No starting structure put a second electron into the first one's distortion, so a state with two may lie lower than any here, which would deepen its level or add one.", "In the study in r²SCAN, the last electron at a charge of −1 is bound hardly more deeply, if at all, than one that traps itself in the perfect crystal, which gains 0.45 eV with its self-interaction avoided. So it may belong or pass to the host, and that charge may not be stable. In such a compound of Pb, HSE06's gap may be too wide as well as too narrow, and the levels' depths err with it."]}, "run_times": {"this_property": ["Our DFT code, r²SCAN single point (20 atoms, 36 k-points): 16 s on 4 vCPUs (Intel Xeon 6975P-C).", "Our DFT code, HSE06 single point with band energies (20 atoms, 16 k-points, bands at 3 k-points): 86 s on 16 vCPUs (Intel Xeon).", "Our DFT code, r²SCAN single point with band energies (20 atoms, 64 k-points, bands at 4 k-points): 12 s on 4 vCPUs (AMD EPYC 9R45).", "Our DFT code, r²SCAN DFPT Γ-point phonons, permittivity and Born charges with their ground state (20 atoms, 36 k-points, further k-points of its own for the field's response): 4.5 min on 4 vCPUs (Intel Xeon Platinum 8375C).", "pydefect, finite-size charge corrections, 18 runs: 2 to 4 s each on 4 vCPUs (AMD EPYC), summing to 47 s.", "Its runs, timed or not, include those on the perfect crystal, and the semilocal search for the defect's structures."]}}